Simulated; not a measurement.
{"formula": "Au3GaSn", "space_group": "P2_1/m", "property": "electric field gradients and quadrupole couplings", "method": {"name": "r²SCAN", "program": "dft", "known_error": "These runs use's own PAW data, which differ from the ground state's."}, "notes": ["The gradients are for atoms at rest. Vzz is the tensor's principal value of largest size. A coupling is the size of eQVzz/h, for the isotope's tabulated quadrupole moment Q (Stone, IAEA, INDC(NDS)-0833, 2021). A site's number counts its element's sites in the structure's order.", "Spin–orbit coupling is left out, which can move the gradients at and beside Au and Sn. In our tests it moved some heavy elements' by next to nothing, and Bi's in Bi₂Se₃ by over half."], "caution": "Some of these results are doubtful; see the notes after them.", "values": {"sites": {"Au1": {"Vzz_1e21_V_per_m2": -14.9, "asymmetry": 0.15, "Vzz_axis": "towards a neighbouring Au", "isotope": "197Au", "quadrupole_coupling_size_MHz": 197, "highest_NQR_line_MHz": 99.0}, "Au2": {"Vzz_1e21_V_per_m2": -11.2, "asymmetry": 0.06, "Vzz_axis": "at 25° to its shortest bond (to Ga)", "isotope": "197Au", "quadrupole_coupling_size_MHz": 148, "highest_NQR_line_MHz": 74.2}, "Au3": {"Vzz_1e21_V_per_m2": -18.7, "asymmetry": 0.02, "Vzz_axis": "towards a neighbouring Au", "isotope": "197Au", "quadrupole_coupling_size_MHz": 248, "highest_NQR_line_MHz": 124}, "Ga": {"Vzz_1e21_V_per_m2": 6.29, "asymmetry": 0.03, "isotope": "69Ga", "quadrupole_coupling_size_MHz": 26.0, "highest_NQR_line_MHz": 13.0}, "Sn": {"Vzz_1e21_V_per_m2": 4.77, "asymmetry": 0.61}}}, "structure": {"cell": {"a": 5.566, "b": 4.145, "c": 8.809, "beta": 94.43}, "sites": [["Au", "2e", 0.0339, 0.25, 0.2191], ["Au", "2e", 0.1858, 0.25, 0.5476], ["Au", "2e", 0.7061, 0.25, 0.9641], ["Ga", "2e", 0.2558, 0.25, 0.8506], ["Sn", "2e", 0.6666, 0.25, 0.6454]], "relaxed_in": "r²SCAN", "starting_structure": "a calculated one from the Alexandria database"}, "ground_state": {"method": "r²SCAN", "program": "dft", "energy_above_hull_meV_per_atom": 44, "magnetic_order": "none"}, "notes_on_the_results": {"notes": ["By Löwdin's projections in the DFT code, Au1's d orbitals hold 9.66 electrons, and dxy + dx²−y² − (dxz + dyz)/2 − dz² is +0.04, with z along the axis of Vzz; Au2's d orbitals hold 9.66 electrons, and dxy + dx²−y² − (dxz + dyz)/2 − dz² is +0.02, with z along the axis of Vzz; Au3's d orbitals hold 9.64 electrons, and dxy + dx²−y² − (dxz + dyz)/2 − dz² is +0.07, with z along the axis of Vzz. These counts move charge from anions to cations, so they compare only between sites with like neighbours, and to about 0.03 electron. A positive imbalance makes Vzz more positive, but uneven p orbitals, which aren't counted, often outweigh it.", "The gradient at Au1, Au2 and Au3 is less sure than the known error says. Those of linear gold(I) were 11 to 38% too small, and those of square-planar gold(III) up to 1.9 mm/s off, most of all where the measured one is near zero.", "At Ga and Sn, a coarser mesh of k-points may change the gradient by up to a quarter, or by 0.04 × 10²¹ V/m² where it is small."]}, "run_times": {"this_property": ["r²SCAN single point with electric field gradients (10 atoms, 2,002 k-points): 44 s on 16 vCPUs (Intel Xeon).", "r²SCAN single point with electric field gradients on a coarser k-mesh as a check (10 atoms, 972 k-points): 44 s on 16 vCPUs (Intel Xeon).", "r²SCAN single point (10 atoms, 420 k-points): 28 s on 16 vCPUs (Intel Xeon).", "Together these used 31 vCPU-minutes."]}}